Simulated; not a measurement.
{"formula": "Co2PoO3Cl2", "space_group": "P2_1/m", "property": "magnetic ground state among collinear orders", "method": {"name": "r²SCAN+U+rVV10 (U = 2.3 eV on Co)", "program": "dft", "known_error": "On oxides and halides with a U in our tests, it told rightly whether a magnet has a net moment or is an antiferromagnet in 158 of 184, missed measured ordered moments by 0.3 μB on average, and gave an order to 10 of 11 that really have none."}, "notes": ["The moments are spins alone, and a site's is that within a sphere whose radius is about 0.4 of its atom's shortest bond.", "A label such as Co1 counts that element's sites, in the structure's order.", "The values with spin–orbit coupling rest on a further run, with no atom moved and the spins started along c. All the others leave it out.", "Nearly all the compounds of Po from which the hull is built are copies of like elements' compounds, so a missing competing phase is likelier than usual.", "Without spin–orbit coupling, the gap in r²SCAN+U+rVV10 of a compound of Pb, Bi or Po can be far wider than the real one, as it is in PbTe and Bi₂Te₃.", "With spin–orbit coupling a gap in r²SCAN+U+rVV10 is usually too narrow, so it needn't be nearer the real one than the gap without."], "caution": "Some of these results are doubtful; see the notes after them.", "structure": {"cell": {"a": 5.112, "b": 6.791, "c": 8.021, "beta": 105.48}, "sites": [["Co", "2a", 0, 0, 0], ["Co", "2e", 0.2695, 0.25, 0.8055], ["Po", "2e", 0.6012, 0.25, 0.2697], ["O", "2e", 0.2452, 0.25, 0.0727], ["O", "4f", 0.2408, 0.5341, 0.8395], ["Cl", "2e", 0.1676, 0.25, 0.4935], ["Cl", "2e", 0.7427, 0.25, 0.7855]], "relaxed_in": "r²SCAN+U+rVV10 (U = 2.3 eV on Co)", "starting_structure": "a guess, made by putting other elements into another crystal's structure, with its cell estimated from like compounds, by learned potentials and a fit to DFT's volumes"}, "values": {"magnetic_order": "antiferromagnetic", "kind_of_order_is_decided_in_this_method": true, "net_moment_μB_per_formula_unit": 0.0, "site_moments_μB": {"Co1": [2.56, -2.56], "Co2": [2.51, -2.51], "O1": [0.04, -0.04], "O2": [0.08, -0.08, 0.02, -0.02], "Cl1": [0.03, -0.03]}, "with_spin_orbit": {"sizes_of_spin_moments_μB": {"Co": 2.53}}, "without_it_on_the_same_k_points": {"sizes_of_spin_moments_μB": {"Co": 2.53}}, "list_of_orders": [{"order": "the ground state's order (spins opposed in half of the Co1–Co2 pairs at 2.89 Å, half at 4.00 Å, none of the Co2–Co2 pairs at 4.73 Å, all at 5.13 Å and all at 6.03 Å)", "energy_meV_per_magnetic_atom": -11.1}, {"order": "spins opposed in half of the Co1–Co2 pairs at 2.89 Å, half at 4.00 Å, all of the Co2–Co2 pairs at 4.73 Å, all at 5.13 Å and none at 6.03 Å", "energy_meV_per_magnetic_atom": -10.8}, {"order": "spins opposed in half of the Co1–Co2 pairs at 2.89 Å, half at 4.00 Å, none of the Co2–Co2 pairs at 4.73 Å, all at 5.13 Å and none at 6.03 Å", "energy_meV_per_magnetic_atom": -10.8}, {"order": "parallel spins", "energy_meV_per_magnetic_atom": 0}]}, "ground_state": {"method": "r²SCAN+U+rVV10", "program": "dft", "energy_above_hull_meV_per_atom": 12}, "notes_on_the_results": {"notes": ["By their coarse meshes of k-points, the list's energies can be several meV off.", "Spins are opposed in half of the Co1–Co2 pairs at 2.89 Å and in all of the Co1–Co1 pairs at 3.40 Å. The pairs that Cl bridges at over 140° are Co–Cl–Co at 5.11 Å (173°), all opposed.", "This is the lowest state found from 16 collinear starts. The list's distances and energies, per Co, are from rougher runs with fewer k-points, on the structure relaxed from parallel spins. With the two compared states relaxed and with the full k-points, this state lies 11.8 meV per Co below parallel spins. The list leaves out further states, from −10.4 up.", "The electrons with a U may settle in several states, and this is the lowest that a search found in this cell.", "The ground state's band edges weren't searched for again with spin–orbit coupling, so its gap with that may be too wide."]}}